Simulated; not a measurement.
{"step": "NH3* → NH2* + H*", "face": "IrSi(011)", "about": "Part of a network of reactions for the thermal atomic layer deposition of IrSi on itself. The slab was cut from the crystal at rev-vdW-DF2's lattice (a = 5.556, b = 3.295, c = 6.265 Å), and is 7.4 Å thick, with its lowest 50% of atoms held and Si outermost. In rev-vdW-DF2 it had the lowest surface energy, by only 1 to 3%, of 38 endings of 9 low-index faces that aren't polar, each in its smallest cell, at chemical potentials midway between those of the film's equilibria with its two neighbouring solids. In rev-vdW-DF2's tests of this slab with Cl, CO and an adatom, a finer k-mesh than the energies' moved an energy of adsorption by up to 0.03 eV (1.6%), and more held layers by 0.07 eV (4.1%), where the percentages are of those energies' mean size.", "method": "Plane-wave PAW DFT in our DFT code. rev-vdW-DF2 made the structures and vibrations, from starts that learned potentials proposed, and r²SCAN+rVV10, optB88-vdW and RPBE are single points on those structures. optB88-vdW is close kin to rev-vdW-DF2, so their agreement shows little, and RPBE has no dispersion, so it binds large fragments too weakly. A star marks what is adsorbed. Each fragment is alone in its cell on a clean face, where a film that grows is crowded and rough. Energies are electronic, with no zero-point energy unless they say so. The slab is Ir48Si48, with its lowest 48 atoms held, in a cell of 1.57 nm² by 22.5 Å, with a dipole correction. Its k-mesh is 2×2 shifted for structures and 2×2 shifted for energies, which are extrapolated from a Gaussian smearing of 0.2 eV. Each energy had a search for lower electronic states. rev-vdW-DF2's also tested for a magnet, and the other methods have spin only where it found one. Wavenumbers are with the slab held still, so by the reduced mass the stretch of a bond to one of its atoms is too low, by up to about half where that atom is much the lighter. Reactants and products are each at their lowest found, and apart, from runs that aren't among those timed here. Free molecules and solids were relaxed in rev-vdW-DF2 too, in cells and meshes of their own, and each method has one cutoff for them and the slab. Atoms count as bonded within 1.22 times the sum of their covalent radii plus 0.1 Å, and hollows of different stacking aren't told apart.", "search": "The learned potential PET-MAD began 18 scans and 40 guesses with the bonds half made, and refined the lowest, which it also tried at 24 other places. Another learned potential climbed from 32 copies of the lowest tops. DFT tried 2 of the lowest paths, and a lower one may exist. Moves between sites and conformers are taken to be faster than the step. One calculator jumped between all these structures, which is the likely cause of any warning on its trajectory's energy.", "known_errors": ["Against 15 barriers of small molecules on Ru, Rh, Ir and NiAl, derived from measurements (three are those of functionals that match molecular beams, one of them RPBE), the mean absolute error was 0.41 eV (46% of the mean size) in rev-vdW-DF2, 0.50 (55%) in r²SCAN+rVV10, 0.35 (39%) in optB88-vdW and 0.16 (18%) in RPBE. On average rev-vdW-DF2 put the 7 from the gas 0.56 eV (77%) too low, the 5 splittings on the surface 0.29 eV (31%) too low and the 3 recombinations 0.28 eV (22%) too high. In rev-vdW-DF2, 29 differences between them of over 0.2 eV (0.87 on average) were 58% off, and 86% had the right sign. So rev-vdW-DF2 missed our pass mark (0.2 eV and 25%, with differences under 50% off and 85% right in sign). RPBE met it. Trends between faces are barely tested. No measured case had a halogen, a precursor or a large ligand, or was on Mo or a silicide.", "A random 162 steps were searched again on PET-MAD alone, about three times as hard and from another seed. In rev-vdW-DF2 its top was over 0.1 eV lower (about 14% of a typical barrier) in 24, and that much higher in 11. Only 10 of the lower ones were converged saddles that lead to the products, and those were at most 0.5 eV lower.", "As a test of the program alone, VASP made r²SCAN+rVV10 single points on the same structures for 1099 steps of smaller fragments without spin. Its barriers differed from our DFT code's by a mean 0.004 eV (0.6% of their mean size), and by at most 0.03."], "outcome": "The top is a saddle that was converged on DFT's forces, with a negative curvature along its mode. DFT relaxations from its two sides gave the structures before and after it. Those could stop at 0.05 eV/Å, so either may be a shelf and no true minimum.", "top_above_the_reactants_eV": {"rev-vdW-DF2": 0.73, "r²SCAN+rVV10": 0.77, "optB88-vdW": 0.77, "RPBE": 0.81, "range": "0.08 eV, 10% of their mean size (0.04 eV without RPBE)"}, "top_above_the_free_molecule_eV": {"rev-vdW-DF2": -0.53, "r²SCAN+rVV10": -0.73, "optB88-vdW": -0.44, "RPBE": -0.02, "range": "0.71 eV, 165% of their mean size (0.29 eV without RPBE)", "signs": "too near zero to tell"}, "reaction_energy_eV": {"rev-vdW-DF2": -0.02, "r²SCAN+rVV10": -0.11, "optB88-vdW": -0.03, "RPBE": 0.01, "range": "0.12 eV, of values near zero (0.09 eV without RPBE)", "signs": "too near zero to tell"}, "rates": {"about": "By transition-state theory, at kT/h over the highest in free energy of the top and the two sides, with no tunnelling, diffusion or count of equivalent paths. Where two fragments meet, a constant is per site, and is to be multiplied by both coverages. The adsorbate's atoms vibrate harmonically on a rigid slab, with imaginary modes and those under 50 cm⁻¹ raised to that, which understates the entropy of what is loosely bound.", "°C": [200, 300, 400], "forward": {"rev-vdW-DF2_zero_point_change_to_the_top_eV": -0.21, "rev-vdW-DF2_prefactor_over_the_top_at_300_°C_per_s": "1.4e+12", "log10_rate_constant_per_s": {"rev-vdW-DF2": [6.5, 7.5, 8.2], "r²SCAN+rVV10": [6.1, 7.2, 8.0], "optB88-vdW": [6.1, 7.2, 8.0], "RPBE": [5.7, 6.9, 7.7], "range": [0.8, 0.6, 0.5], "range_without_RPBE": [0.4, 0.3, 0.2]}}, "backward": {"rev-vdW-DF2_zero_point_change_to_the_top_eV": -0.03, "rev-vdW-DF2_prefactor_over_the_top_at_300_°C_per_s": "2.1e+12", "log10_rate_constant_per_s": {"rev-vdW-DF2": [4.6, 5.9, 6.9], "r²SCAN+rVV10": [3.3, 4.9, 6.0], "optB88-vdW": [4.1, 5.5, 6.5], "RPBE": [4.2, 5.6, 6.6], "range": [1.3, 1.0, 0.9], "range_without_RPBE": [1.3, 1.0, 0.9]}}, "from_the_gas": {"about": "Of an ideal gas that is trapped at every collision, and then either leaves or takes this step, on 15 sites a nm².", "collisions_per_site_and_s_at_10_Pa": [20000.0, 18000.0, 16000.0], "log10_chance_per_collision": {"rev-vdW-DF2": [0.0, 0.0, 0.0], "r²SCAN+rVV10": [0.0, 0.0, 0.0], "optB88-vdW": [0.0, 0.0, -0.1], "RPBE": [-2.1, -2.2, -2.3], "range": [2.1, 2.2, 2.3], "range_without_RPBE": [0.0, 0.0, 0.1]}}}, "in_rev-vdW-DF2": {"apart": {"NH3*": "N to 1 Si", "H*": "H to 1 Ir", "NH2*": "N to 1 Si"}, "along_the_path": {"before": {"eV_against_the_top_on_the_structures_mesh": -0.73, "parting_N1–H3_Å": 1.03, "bonded": "N to 1 Si"}, "top": {"eV_against_the_top_on_the_structures_mesh": 0.0, "parting_N1–H3_Å": 1.42, "bonded": "N to 1 Si; H to 1 Ir"}, "after": {"eV_against_the_top_on_the_structures_mesh": -0.82, "parting_N1–H3_Å": 2.73, "bonded": "N to 1 Si; H to 1 Ir"}}, "at_the_top": {"bonds_to_the_slab_Å": {"N1–Si(s)": [1.84], "H3–Ir(s)": [1.86]}, "own_bonds_Å": {"N1–H2": 1.02, "N1–H4": 1.02}, "bader_charge_e": -0.33, "bader_charges_e": {"N1": -1.33, "H2": 0.39, "H3": 0.22, "H4": 0.39}, "work_function_eV": {"clean": 4.95, "with_it": 4.5}, "d_band_centre_of_the_bonded_atoms_when_clean_eV": -2.08, "largest_move_of_a_slab_atom_Å": 0.14, "wavenumbers_cm-1": "1241i 138 255 295 539 683 760 1038 1196 1481 3348 3465", "structure_Å": "N1 0.00 0.00 1.78; H2 0.22 -0.86 2.29; H3 1.00 0.54 0.95; H4 -0.34 0.73 2.41; Si(s) -0.76 -0.12 0.11; Ir(s) 1.20 1.09 -0.82"}}, "notes": ["No barrier was sought between the gas and its adsorbed state."], "run_times": ["a search for a fragment's poses with the learned potential PET-MAD (100 atoms): 163 s on 16 vCPUs (AMD EPYC).", "a search for a step's saddles with the learned potential PET-MAD (100 atoms): 864 s on 16 vCPUs (AMD EPYC).", "rev-vdW-DF2 search for a saddle and its ends in our DFT code, with the learned potential PET-MAD choosing the steps (100 atoms): 572 s on 16 vCPUs (AMD EPYC).", "rev-vdW-DF2 relaxation of a slab in our DFT code (96 atoms): 55 s on 16 vCPUs (AMD EPYC).", "rev-vdW-DF2 single point on a slab in our DFT code, with a search for lower electronic states, 3 runs (96 to 100 atoms): 24 to 329 s each on 16 vCPUs (AMD EPYC).", "r²SCAN+rVV10 single point on a slab in our DFT code, with a search for lower electronic states, 2 runs (96 to 100 atoms): 126 to 206 s each on 16 vCPUs (AMD EPYC, Intel Xeon).", "optB88-vdW single point on a slab in our DFT code, with a search for lower electronic states, 2 runs (96 to 100 atoms): 24 to 35 s each on 16 vCPUs (AMD EPYC).", "RPBE single point on a slab in our DFT code, with a search for lower electronic states, 2 runs (96 to 100 atoms): 22 to 71 s each on 16 vCPUs (AMD EPYC).", "searches for saddles and their ends with a learned potential, and not DFT (100 atoms): 14 s on one shared H100.", "rev-vdW-DF2 force constants of an adsorbate by finite differences in our DFT code (100 atoms): 578 s on 16 vCPUs (AMD EPYC)."]}